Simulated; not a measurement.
{"formula": "NaLi2BP2O8", "space_group": "P-1", "property": "band gap", "method": {"name": "HSE06, without phonons or spin–orbit coupling, but for the values that name the coupling", "program": "dft"}, "values": {"band_gap_eV": 7.93, "gap_type": "direct", "valence_top_at": "Γ", "conduction_bottom_at": "Γ", "least_direct_gap_eV": 7.93, "band_gap_with_spin_orbit_eV": 7.93}, "structure": {"cell": {"a": 5.422, "b": 7.381, "c": 7.983, "alpha": 76.73, "beta": 70.82, "gamma": 87.43}, "sites": [["Na", "2i", 0.2458, 0.1185, 0.2435], ["Li", "2i", 0.1905, 0.4984, 0.3575], ["Li", "2i", 0.3563, 0.4683, 0.9038], ["B", "2i", 0.2489, 0.0469, 0.7339], ["P", "2i", 0.1224, 0.7731, 0.0465], ["P", "2i", 0.3543, 0.7502, 0.5542], ["O", "2i", 0.0034, 0.8622, 0.2163], ["O", "2i", 0.0867, 0.2865, 0.0161], ["O", "2i", 0.1437, 0.6243, 0.555], ["O", "2i", 0.2243, 0.9348, 0.6074], ["O", "2i", 0.3001, 0.6213, 0.0961], ["O", "2i", 0.3032, 0.9322, 0.8935], ["O", "2i", 0.4672, 0.1827, 0.649], ["O", "2i", 0.487, 0.3347, 0.3243]], "relaxed_in": "r²SCAN", "starting_structure": "a measured one from the Crystallography Open Database"}, "ground_state": {"method": "r²SCAN", "program": "dft", "energy_above_hull_meV_per_atom": 0, "band_gap_eV": 6.77, "magnetic_order": "none"}, "notes_on_the_results": {"notes": ["Spin–orbit coupling doesn't change the gap in r²SCAN on this structure, and so is taken not to change HSE06's."], "on_the_method": {"known_error": "In our tests on 19 crystals other than halides to which it gave over 6 eV, HSE06 missed the measured gap, mostly an edge of absorption, by 0.65 eV on average, and was usually too narrow."}}, "run_times": {"this_property": ["HSE06 single point with band energies (28 atoms, 20 k-points, bands at 6 k-points): 29 s on 16 vCPUs (AMD EPYC).", "r²SCAN+SOC single point with band energies (28 atoms, 45 k-points, with a search for the band edges over many further k-points): 21 s on 16 vCPUs (AMD EPYC).", "Together these used 13 vCPU-minutes.", "Of these, the runs added for a study of the band edges with spin–orbit coupling (methods run: r²SCAN+SOC) used 5.6 vCPU-minutes.", "A calculation may also rest on runs that weren't added for it."]}}